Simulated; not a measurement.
{"formula": "Ag5SiO4", "space_group": "Pnnm", "property": "band gap", "method": {"name": "HSE06, without phonons or spin–orbit coupling, but for the values that name the coupling", "program": "dft", "known_error": "In our tests on 80 compounds of Cu or Ag, HSE06 missed the measured gap by 0.35 eV on average, and was usually too narrow."}, "notes": ["HSE06's band edges were sought on its k-mesh, at points where the ground state's bands lie at or near their edges, and where its own levels pointed to a narrower gap. So a place that symmetry doesn't fix is usually taken from those bands, and is only rough.", "Coordinates of k are in the reciprocal axes of the conventional cell."], "values": {"band_gap_eV": 1.53, "gap_type": "indirect", "valence_top_at": "near k = (0, 0, 0.35)", "conduction_bottom_at": "zone-boundary point k = (0.5, 0.5, 0)", "least_direct_gap_eV": 1.79, "least_direct_gap_at": "zone-boundary point k = (0.5, 0.5, 0)", "band_gap_with_spin_orbit_eV": 1.52}, "structure": {"cell": {"a": 8.962, "b": 10.036, "c": 6.3}, "sites": [["Ag", "4g", 0.2068, 0.09, 0], ["Ag", "8h", 0.0658, 0.879, 0.2207], ["Ag", "8h", 0.1085, 0.3788, 0.264], ["Si", "4g", 0.2383, 0.6193, 0], ["O", "4g", 0.2638, 0.4562, 0], ["O", "4g", 0.3995, 0.6983, 0], ["O", "8h", 0.1465, 0.6581, 0.2168]], "relaxed_in": "r²SCAN", "starting_structure": "a calculated one from the Materials Project"}, "ground_state": {"method": "r²SCAN", "program": "dft", "energy_above_hull_meV_per_atom": 8, "band_gap_eV": 0.84, "magnetic_order": "none"}, "notes_on_the_results": {"notes": ["The gap with spin–orbit coupling is HSE06's, less the 0.01 eV that the coupling takes from the gap in r²SCAN on this structure."]}, "run_times": {"this_property": ["HSE06 single point with band energies, 2 runs (40 atoms, 36 k-points): 81 s (bands at 1 k-point) and 98 s (bands at 7 k-points) on 32 vCPUs (AMD EPYC).", "r²SCAN+SOC single point with band energies (40 atoms, 24 k-points, with a search for the band edges over many further k-points): 74 s on 16 vCPUs (AMD EPYC).", "Together these used 1.9 vCPU-hours.", "Of these, the runs added for a study of the band edges with spin–orbit coupling (methods run: r²SCAN+SOC) used 20 vCPU-minutes.", "A calculation may also rest on runs that weren't added for it."]}}